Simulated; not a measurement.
{"formula": "Nb4N5", "space_group": "I4/m", "property": "lattice thermal conductivity", "of": {"temperature_K": 300}, "method": {"name": "the phonons' Boltzmann equation with three-phonon, four-phonon and isotope scattering but none by electrons, and wave-like tunnelling between branches, on forces from r²SCAN", "program": "The DFT code, phono3py 4.13 and FourPhonon 1.3, with our own scripts for the force constants", "known_error": "In our test on six metals, against the lattice's part in published calculations that have the electrons' scattering, three came within 15% and three were about 2 to 4 times too high, and four carbides and nitrides that we checked for their high values were 4 to 9 times too high."}, "notes": ["The conductivity is a mean over directions, for the perfect lattice as it is at 0 K, whether or not that survives to this temperature.", "The force constants were fitted to the forces in 132 randomly displaced supercells, without the long-range forces of Born charges, which need a gap.", "In r²SCAN the crystal has no gap, or one of under 0.1 eV. Heat that electrons carry, which is most of a good metal's, is left out, and so is their scattering of phonons. In our test, InAs, InSb and black phosphorus, whose calculated gaps are under 0.1 eV, came within 13% of their measured conductivities. Cu, TiC and θ-TaN came within 15% of the lattice's part in published calculations that have that scattering, but W was 4 times as high. Al was about 2 to 3.5 times as high as published even without it. TiN, HfN, TaC and NbC, which were checked for their high values, were 4 to 9 times as high as published lattice parts.", "The strongest bonds set the cubic forces' share, which says little of a loosely held atom.", "The carriers' medians are weighted by the heat that each mode carries, and that of the free path needn't be the product of the other two. These medians follow whichever modes still carry the heat, so more scattering can raise them.", "Branches are counted from the lowest at each wavevector.", "The phonons' mesh has 1,078 wavevectors, and a listed mode's share of the heat is that of all its equivalent wavevectors together. The modes nearest Γ also stand for the longer waves that the mesh misses, so their shares, and those of the lowest frequencies, depend on the mesh.", "Tunnelling between branches is in the conductivity, and is left out of the shares of the heat and of the medians.", "The grains' walls are taken to scatter every phonon. The values by axis within one grain have the bulk crystal's tunnelling.", "The heat capacity and the diffusivity too are the vibrations' alone.", "The supercells' electrons are smeared by 0.2 eV, which weakens any anomaly that comes from the Fermi surface.", "Wavevectors q are in the reciprocal axes of the conventional cell."], "values": {"conductivity_W_per_m_K": 15, "conductivity_by_axis_W_per_m_K": {"a": 14, "b": 14, "c": 18}, "isotopically_pure_conductivity_W_per_m_K": 15, "conductivity_in_100_nm_grains_W_per_m_K": 8.4, "conductivity_by_axis_within_one_100_nm_grain_W_per_m_K": {"a": 7.0, "b": 7.0, "c": 11}, "frequency_below_which_heat_is_carried_in_100_nm_grains_cm-1": {"50%": 134, "90%": 226}, "percent_of_heat_by_the_lowest_three_branches_in_100_nm_grains": 49, "lattice_thermal_diffusivity_mm2_per_s": 5.4, "isochoric_heat_capacity_MJ_per_m3_K": 2.76, "heat_carriers": {"median_free_path_nm": 63, "median_speed_km_per_s": 3.9, "median_lifetime_ps": 16, "percent_of_heat_capacity_that_carries_half_the_heat": 0.78}, "frequency_below_which_heat_is_carried_cm-1": {"50%": 95, "90%": 197}, "percent_of_heat_by_frequency_cm-1": {"0 to 50": 24, "50 to 75": 14, "75 to 100": 17, "100 to 125": 11, "125 to 150": 5, "150 to 175": 10, "175 to 200": 10, "200 to 225": 3, "225 to 250": 1, "over 250": 5}, "percent_of_heat_by_branch": {"1": 35, "2": 18, "3": 14, "4": 6, "5": 3, "6": 5, "7 to 27": 18}, "modes_that_carry_the_most_heat": [{"branch": 1, "at": "q = (1/7, 0, 0)", "equivalent_wavevectors": 4, "frequency_cm-1": 30, "speed_km_per_s": 4.2, "lifetime_ps": 210, "percent_of_heat": 7.2}, {"branch": 2, "at": "q = (1/7, 0, 0)", "equivalent_wavevectors": 4, "frequency_cm-1": 32, "speed_km_per_s": 5.3, "lifetime_ps": 79, "percent_of_heat": 4.2}, {"branch": 1, "at": "q = (1/7, 0, 1/11)", "equivalent_wavevectors": 8, "frequency_cm-1": 43, "speed_km_per_s": 4.4, "lifetime_ps": 53, "percent_of_heat": 3.5}, {"branch": 3, "at": "q = (1/7, 0, 1/11)", "equivalent_wavevectors": 8, "frequency_cm-1": 81, "speed_km_per_s": 8.0, "lifetime_ps": 17, "percent_of_heat": 3.4}, {"branch": 1, "at": "q = (0, 0, 1/11)", "equivalent_wavevectors": 2, "frequency_cm-1": 30, "speed_km_per_s": 4.2, "lifetime_ps": 180, "percent_of_heat": 3.1}, {"branch": 2, "at": "q = (0, 0, 1/11)", "equivalent_wavevectors": 2, "frequency_cm-1": 30, "speed_km_per_s": 4.2, "lifetime_ps": 180, "percent_of_heat": 3.1}, {"branch": 1, "at": "q = (1/7, 1/7, 0)", "equivalent_wavevectors": 4, "frequency_cm-1": 42, "speed_km_per_s": 4.2, "lifetime_ps": 97, "percent_of_heat": 2.7}, {"branch": 3, "at": "q = (1/7, 1/7, 1/11)", "equivalent_wavevectors": 8, "frequency_cm-1": 95, "speed_km_per_s": 7.2, "lifetime_ps": 17, "percent_of_heat": 2.6}], "heat_capacity_weighted_anharmonic_linewidth_percent_of_frequency": 0.92, "cubic_forces_at_classical_thermal_displacements_percent_of_harmonic": 14, "four_phonon_percent_of_heat_carrying_phonons_scattering": 8, "tunnelling_percent_of_conductivity": 1}, "structure": {"cell": {"a": 6.879, "c": 4.28}, "sites": [["Nb", "8h", 0.1051, 0.2837, 0], ["N", "2a", 0, 0, 0], ["N", "8h", 0.1921, 0.5927, 0]], "relaxed_in": "r²SCAN", "starting_structure": "a measured one from the Crystallography Open Database"}, "ground_state": {"method": "r²SCAN", "program": "dft", "energy_above_hull_meV_per_atom": 26, "magnetic_order": "none"}, "notes_on_the_results": {"notes": ["The conductivity would be 10% higher without four-phonon scattering, and unchanged in the relaxation-time approximation.", "Our own correction for the longest sound waves, which phono3py's mesh samples poorly, gives 14% of the conductivity.", "By the fitted force constants, the lowest optical mode at Γ is 127 cm⁻¹, moving the atoms mostly perpendicular to c, with 99% of its kinetic energy on Nb; and the lowest mode of the waves that double the cell, at q = (1/2, 0, 1/2), is 103 cm⁻¹, with 95% of its kinetic energy on Nb.", "A separate calculation of its harmonic spectrum, by frozen waves, found no imaginary mode at its own wavevectors."]}, "run_times": {"this_property": ["Drawing of randomly displaced supercells: 1 s on 4 vCPUs (AMD EPYC).", "r²SCAN single point, 136 runs: from 8 s (27 atoms, 48 k-points) to 62 s (45 atoms, 98 k-points) on 16 vCPUs (AMD EPYC), summing to 48 min.", "phono3py and FourPhonon, phonon Boltzmann transport with three-phonon scattering and randomly sampled four-phonon processes, after a fit of force constants to given forces (9 atoms, 1,078 three-phonon q-points): 3.2 min on 16 vCPUs (AMD EPYC).", "Together these used 14 vCPU-hours."]}}